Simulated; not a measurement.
{"step": "Ni(CH2CHCH2)(Cp)* → Ni(CH2CHCH2)* + (Cp)*", "covered_by": "CH2CHCH2*, 2 in the cell, or 1.9 a nm²", "abbreviations": {"Cp": "cyclopentadienyl, C5H5"}, "face": "δ-Ni₂Si(100)", "about": "Part of a network of reactions for the thermal atomic layer deposition of Ni2Si on itself. The slab was cut from the crystal at rev-vdW-DF2's lattice (a = 5.016, b = 3.715, c = 7.040 Å), and is 6.9 Å thick, with its lowest 44% of atoms held and Ni outermost. In rev-vdW-DF2 it had the lowest surface energy, by only 1 to 3%, of 57 endings of 9 low-index faces that aren't polar, each in its smallest cell, at chemical potentials midway between those of the film's equilibria with its two neighbouring solids. In rev-vdW-DF2's tests of this slab with Cl, CO and an adatom, a finer k-mesh than the energies' moved an energy of adsorption by up to 0.007 eV (0.5%), a wider cell (where the site was the same) by 0.009 eV (0.7%), and more held layers by 0.07 eV (5.0%), where the percentages are of those energies' mean size. The film is taken to be this form of the crystal, though it may grow in another, or be amorphous.", "method": "Plane-wave PAW DFT in our DFT code. rev-vdW-DF2 made the structures and vibrations, from starts that learned potentials proposed, and r²SCAN+rVV10, optB88-vdW and RPBE are single points on those structures. optB88-vdW is close kin to rev-vdW-DF2, so their agreement shows little. RPBE has no dispersion, so it binds large fragments too weakly, to the slab and to each other. A star marks what is adsorbed. Energies are electronic, with no zero-point energy unless they say so. PET-MAD ran with D3 dispersion. The slab is Ni48Si24, with its lowest 32 atoms held, in a cell of 1.05 nm² by 22.5 Å, with a dipole correction. Its k-mesh is 2×2 shifted for structures and 3×3 for energies, which are extrapolated from a Gaussian smearing of 0.2 eV. Each energy had a search for lower electronic states. rev-vdW-DF2's also tested for a magnet, and the other methods have spin only where it found one. In a bond or a structure the slab's atoms are marked (s) and the layer's (l), and z is from the slab's highest atom under the layer alone. Atoms count as bonded within 1.22 times the sum of their covalent radii plus 0.1 Å, and hollows of different stacking aren't told apart. Wavenumbers are with the slab held still, so by the reduced mass the stretch of a bond to one of its atoms is too low, by up to about half where that atom is much the lighter. The layer is held still too, so the stretch of a heavy atom's bond to one of its light atoms can be several times too low. The layer's copies are spectators, and whatever the equation names is added to them. Every structure has that same count, which stay whole on the slab but are arranged anew, and its energy is taken against the layer alone, as its own search arranged it, which needn't be the lowest way. What is added can squeeze the spectators into the rest of a small cell, which can cost more than on a wide face at this coverage. Only a metal atom that is added, bare or in a complex, may bond to spectators, and not if one of its ligands is their like. Any other bond to one counts as another species, and so as another step. Whether such a layer would form, or last at a process's temperature, isn't tested here. Each reactant and product is at its lowest found, in a cell of its own with the whole layer. But Ni(CH2CHCH2)(Cp)* was sought by landing the free molecule, so a lower form may lie behind a barrier. A path may pass through such a form, and the values still count from the given one.", "the_layer_alone_in_rev-vdW-DF2": {"copies_by_their_bonds": {"C to 1 Ni (×3)": 2}}, "search": "The learned potential PET-MAD began 32 scans, tried tops in 80 further arrangements of the spectators, and refined the lowest. DFT tried 2 of its lowest paths, and a lower one may exist. Moves between sites, of the spectators too, are taken to be faster than the step.", "known_errors": ["Against 15 barriers of small molecules on Ru, Rh, Ir and NiAl, derived from measurements (three are those of functionals that match molecular beams, one of them RPBE), the mean absolute error was 0.41 eV (46% of the mean size) in rev-vdW-DF2, 0.50 (55%) in r²SCAN+rVV10, 0.35 (39%) in optB88-vdW and 0.16 (18%) in RPBE. On average rev-vdW-DF2 put the 7 from the gas 0.56 eV (77%) too low, the 5 splittings on the surface 0.29 eV (31%) too low and the 3 recombinations 0.28 eV (22%) too high. In rev-vdW-DF2, 29 differences between them of over 0.2 eV (0.87 on average) were 58% off, and 86% had the right sign. So rev-vdW-DF2 missed our pass mark (0.2 eV and 25%, with differences under 50% off and 85% right in sign). RPBE met it. Trends between faces are barely tested. No measured case had a halogen, a precursor or a large ligand, or was on Mo or a silicide.", "In all 26 whole reactions that were checked against tabulated enthalpies (of metal halides, carbonyls and RuO₄), all four methods put the way from the gaseous precursor to the film too far uphill, by a mean 1.6 to 1.9 eV a molecule (47% to 57% of the mean size). Their spread doesn't show this error, and how it's shared among the steps is unknown.", "That check is of clean faces. Among spectators only two values were checked, water's binding among O on Ru and CO's barrier to burning among O on Rh (with 0.44 of a layer, against the measured 0.5), and the mean absolute error was 0.18 eV (20% of the mean size) in rev-vdW-DF2, 0.33 (37%) in r²SCAN+rVV10, 0.18 (21%) in optB88-vdW and 0.27 (30%) in RPBE. These are too few for a pass.", "A lower arrangement may exist. A fragment that is no step's reactant has seldom had such a start.", "Of 161 random states and tops on covered faces, a search twice as long from another seed found one lower by over 0.1 eV for 29 (18%), by 1.12 eV at most, and only a higher one for 25. It found one for 1 of the 2 that had none.", "In 14 random cases with no spin in the narrower cells, VASP's r²SCAN+rVV10 gave the saddles' heights over their two ends within 0.008 eV of this program's on average (1.0% of their mean size), and 0.04 eV at worst."], "outcome": "The top is a saddle that was converged on DFT's forces, with a negative curvature along its mode. DFT relaxations from its two sides gave the structures before and after it. Those could stop at 0.05 eV/Å, so either may be a shelf and no true minimum.", "top_above_the_reactants_eV": {"covered": {"rev-vdW-DF2": 0.21, "r²SCAN+rVV10": 0.26, "optB88-vdW": 0.18, "RPBE": 0.15, "range": "0.11 eV, 55% of their mean size (0.08 eV without RPBE)"}, "clean": {"rev-vdW-DF2": 0.27, "r²SCAN+rVV10": 0.26, "optB88-vdW": 0.28, "RPBE": 0.19}}, "top_above_the_free_molecule_eV": {"covered": {"rev-vdW-DF2": -1.83, "r²SCAN+rVV10": -2.05, "optB88-vdW": -1.78, "RPBE": 0.71, "range": "2.76 eV, 173% of their mean size (0.27 eV without RPBE)", "signs": "differ, but only by RPBE's"}, "clean": {"rev-vdW-DF2": -2.98, "r²SCAN+rVV10": -3.3, "optB88-vdW": -2.82, "RPBE": -1.1}}, "rise_of_the_top_from_the_clean_face_eV": {"rev-vdW-DF2": 1.15, "r²SCAN+rVV10": 1.25, "optB88-vdW": 1.04, "RPBE": 1.82, "range": "0.78 eV, 59% of their mean size (0.21 eV without RPBE)", "signs": "agree"}, "entrance": "PET-MAD pressed the molecule through the layer onto the slab and lifted it off in several ways, and DFT relaxed only the highest point of the lowest one or two, with the height of its centre held and springs that keep its bonds from stretching far, which can raise it. A point whose layer then moved by over 0.8 Å is passed over, so the easiest way in may be lower. It lay 5.1 Å from the slab, and at -0.27 eV against the free molecule in rev-vdW-DF2. So no clear barrier over the gas was seen, but the potential may hide one further in. The layer moved by up to 0.4 Å in that relaxation, so a point further in may lie higher.", "rates": {"about": "By transition-state theory, at kT/h over the highest in free energy of the top and the two sides, with no tunnelling, diffusion or count of equivalent paths. Where two fragments meet, a constant is per site, and is to be multiplied by both coverages. The adsorbate's atoms vibrate harmonically on a rigid slab, with imaginary modes and those under 50 cm⁻¹ raised to that, which understates the entropy of what is loosely bound. They leave out the layer's own vibrations and the entropy of its arrangements. The products apart have no energy here, so no rise to them is counted.", "°C": [200, 300, 400], "forward": {"rev-vdW-DF2_zero_point_change_to_the_top_eV": -0.04, "rev-vdW-DF2_prefactor_over_the_top_at_300_°C_per_s": "7.4e+12", "log10_rate_constant_per_s": {"rev-vdW-DF2": [11.1, 11.4, 11.7], "r²SCAN+rVV10": [10.4, 10.9, 11.2], "optB88-vdW": [11.3, 11.6, 11.9], "RPBE": [11.6, 11.9, 12.0], "range": [1.2, 1.0, 0.8], "range_without_RPBE": [0.9, 0.7, 0.7]}}, "from_the_gas": {"about": "Of an ideal gas that is trapped at every collision, and then either leaves or takes this step, on 15 sites a nm². It assumes a free way to where the path begins, which may be a ready hole in the layer, so the real chance may be orders of magnitude lower.", "collisions_per_site_and_s_at_10_Pa": [6300.0, 5700.0, 5300.0], "log10_chance_per_collision_if_the_way_in_is_free": {"rev-vdW-DF2": [0.0, 0.0, 0.0], "r²SCAN+rVV10": [0.0, 0.0, 0.0], "optB88-vdW": [0.0, 0.0, 0.0], "RPBE": [-13.7, -12.3, -11.3], "range": [13.7, 12.3, 11.3], "range_without_RPBE": [0.0, 0.0, 0.0]}}}, "in_rev-vdW-DF2": {"apart": {"Ni(CH2CHCH2)(Cp)*": "Ni to 1 Ni and 2 Si; C to 1 Ni (×5)"}, "along_the_path": {"before": {"eV_against_the_top_on_the_structures_mesh": -0.2, "parting_Ni1–C14_Å": 2.08, "bonded": "Ni to 1 Ni and 2 Si; C to 1 Ni (×5)"}, "top": {"eV_against_the_top_on_the_structures_mesh": 0.0, "parting_Ni1–C14_Å": 2.88, "bonded": "Ni to 3 Ni and 2 Si; C to 1 Ni (×5)"}, "after": {"eV_against_the_top_on_the_structures_mesh": -0.04, "parting_Ni1–C14_Å": 3.55, "bonded": "Ni to 4 Ni and 2 Si; C to 1 Ni (×4); C to 2 Ni"}}, "at_the_top": {"bonds_to_the_slab_Å": {"Ni1–Si(s)": [2.32, 2.34], "Ni1–Ni(s)": [2.56, 2.6, 2.67], "C2–Ni(s)": [2.02], "C10–Ni(s)": [2.22], "C12–Ni(s)": [2.03], "C16–Ni(s)": [2.09], "C18–Ni(s)": [2.15]}, "own_bonds_Å": {"Ni1–C5": 2.17, "C2–C5": 1.46, "Ni1–C7": 2.06, "C5–C7": 1.4, "C10–C12": 1.45, "C12–C14": 1.42, "C14–C16": 1.44, "C10–C18": 1.5, "C16–C18": 1.44}, "bader_charge_e": -0.63, "bader_charges_e": {"Ni1": 0.09, "C2": -0.14, "C5": -0.09, "C7": -0.15, "C10": -0.18, "C12": -0.12, "C14": -0.06, "C16": -0.13, "C18": -0.15}, "work_function_eV": {"the_layer_alone": 4.36, "with_it": 3.92}, "wavenumbers_cm-1": "45i 80 95 136 151 162 169 192 203 221 222 315 342 369 430 446 555 562 636 656 683 690 716 726 764 805 821 841 857 921 927 953 956 992 1016 1025 1042 1159 1201 1235 1243 1304 1350 1369 1375 1423 1483 2902 2989 3045 3051 3063 3068 3077 3105 3151 3174", "to_the_nearest_spectators_Å": ["H9–H(l) 1.86", "H3–H(l) 1.87"], "structure_Å": "Ni1 0.00 0.00 0.47; C2 0.93 -2.69 1.47; H3 0.39 -3.51 1.95; H4 2.00 -2.93 1.39; C5 0.67 -1.36 2.02; H6 1.55 -0.81 2.38; C7 -0.60 -0.82 2.26; H8 -0.75 -0.01 2.98; H9 -1.46 -1.46 2.08; C10 2.33 3.69 1.24; H11 2.66 4.74 1.36; C12 1.14 3.19 1.89; H13 0.37 3.82 2.35; C14 1.35 1.83 2.23; H15 0.68 1.26 2.87; C16 2.69 1.45 1.89; H17 3.23 0.64 2.40; C18 3.33 2.58 1.27; H19 4.39 2.80 1.41; Ni(s) -0.71 -0.62 -1.91; Ni(s) 1.05 1.25 -1.55; Si(s) -1.11 1.67 -0.75; Si(s) 1.71 -0.84 -0.85; Ni(s) 0.18 -2.52 -0.40; Ni(s) 0.58 3.26 -0.07; Ni(s) 3.09 0.93 -0.09; H(l) -3.25 -1.84 2.40; H(l) -1.36 -3.64 2.59"}}, "notes": ["Ni(CH2CHCH2)(Cp)* is bound differently on the clean face (Ni to 3 Ni and 2 Si; C to 2 Ni; C to 1 Ni (×5)), so the two faces' values are of unlike states.", "In RPBE the reactant lies above the free molecule at this structure, so barriers and rates from that state mean little there."], "doubts": ["Some of these results are doubtful; see the notes after them."], "notes_on_the_results": {"doubts": ["Ni(CH2CHCH2)(Cp)* has a ring that lies on the surface, and holds its Ni by only one carbon, so it's well on the way to splitting.", "Ni(CH2CHCH2)(Cp)* on the clean face has a ring that lies on the slab, and holds its Ni by only one carbon, so it's well on the way to splitting."]}, "run_times": ["a search for a fragment's layers with the learned potential PET-MAD (152 atoms): 7,235 s on 16 vCPUs (AMD EPYC).", "anneals by molecular dynamics, and relaxations with a learned potential, and not DFT (88 atoms): 114 s on one shared H100.", "relaxations with a learned potential, and not DFT (88 atoms): 1 s on one shared H100.", "rev-vdW-DF2 relaxation of a slab in our DFT code, 5 runs (88 atoms): 122 to 249 s each on 16 vCPUs (AMD EPYC).", "rev-vdW-DF2 single point on a slab in our DFT code, with a search for lower electronic states, 4 runs (88 to 107 atoms): 22 to 804 s each on 16 vCPUs (AMD EPYC, Intel Xeon).", "a search for a fragment's poses with the learned potential PET-MAD (91 atoms): 1,487 s on 16 vCPUs (AMD EPYC).", "a search for a step's saddles with the learned potential PET-MAD, 2 runs (91 to 107 atoms): 764 to 2,556 s each on 16 vCPUs (AMD EPYC).", "a search for a fragment's poses among spectators with the learned potential PET-MAD (107 atoms): 2,567 s on 16 vCPUs (Intel Xeon).", "rev-vdW-DF2 search for a saddle and its ends in our DFT code, with the learned potential PET-MAD choosing the steps (107 atoms): 1,769 s on 16 vCPUs (Intel Xeon).", "r²SCAN+rVV10 single point on a slab in our DFT code, with a search for lower electronic states, 2 runs (88 to 107 atoms): 111 to 473 s each on 16 vCPUs (AMD EPYC, Intel Xeon).", "optB88-vdW single point on a slab in our DFT code, with a search for lower electronic states, 2 runs (88 to 107 atoms): 95 to 101 s each on 16 vCPUs (Intel Xeon).", "RPBE single point on a slab in our DFT code, with a search for lower electronic states, 2 runs (88 to 107 atoms): 41 to 150 s each on 16 vCPUs (AMD EPYC, Intel Xeon).", "rev-vdW-DF2 force constants of an adsorbate by finite differences in our DFT code, 4 runs (107 atoms): 362 to 1,538 s each on 16 vCPUs (Intel Xeon)."]}